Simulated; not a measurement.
{"formula": "CsK2LaBr6", "space_group": "R3", "property": "spin–orbit splittings at the band edges", "method": {"name": "r²SCAN with spin–orbit coupling", "program": "dft", "known_error": "In our tests on 11 semiconductors with no atom heavier than tellurium, r²SCAN's split-off energies were typically 5% under the measured ones (in Carrier and Wei, arXiv:cond-mat/0403409), while its gaps are usually too narrow, and its spin splittings have had only one test against measurement (Sakano et al., arXiv:1205.3005)."}, "notes": ["The bands, and so the gap, were made self-consistent with spin–orbit coupling, with no atom moved.", "Coordinates of k are in the reciprocal axes of the conventional cell.", "The remaining notes are on the crystal's structure and ground state.", "The gap of a halide in r²SCAN+rVV10 is typically 25 to 35% too narrow, by our tests."], "values": {"r²SCAN_gap_without_the_coupling_eV": 4.54, "r²SCAN_gap_with_the_coupling_eV": 4.38, "valence_top_at": "near k = (0.08, 0.33, 0.75)", "conduction_bottom_at": "near k = (0.33, −0.17, 0.75)", "valence_spin_splitting_meV": 45, "valence_spin_splitting_coefficient_α_eV_Å": 0.23, "conduction_spin_splitting_meV": 4}, "structure": {"cell": {"a": 8.214, "c": 21.288}, "sites": [["Cs", "3a", 0, 0, 0], ["K", "3a", 0, 0, 0.2069], ["K", "3a", 0, 0, 0.7278], ["La", "3a", 0, 0, 0.524], ["Br", "9b", 0.0396, 0.3473, 0.1187], ["Br", "9b", 0.0871, 0.7157, 0.2806]], "relaxed_in": "r²SCAN+rVV10", "starting_structure": "a calculated one from the Alexandria database"}, "ground_state": {"method": "r²SCAN+rVV10", "program": "dft", "energy_above_hull_meV_per_atom": 72, "magnetic_order": "none"}, "notes_on_the_results": {"notes": ["Without the coupling, neither edge is a threefold level that lies clear of the other bands, so no split-off energy is given.", "Spins at the valence edge: the band's two branches lie 45 meV apart. The edge lies 0.147 Å⁻¹ from the zone-boundary point k = (0, 0.5, 1), where time reversal makes them meet, and 21 meV higher than the band there. Near that point they part by 2αk, with a linear coefficient α of 0.23 eV Å roughly along [1 −3 −1], 0.07 roughly along [2 2 −1], and next to nothing at right angles to both. The spins keep mostly to one axis, roughly along [2 3 1]. Their component along it makes up 100% of their squared length, with each direction of k weighted by its splitting squared. The points that are equivalent to it, or nearly, have other axes, and over them all the share is 47%. Rashba's pattern makes up 18% of the spins' squared length, with the same weights.", "Spins at the conduction edge: the band's two branches lie 3.7 meV apart. The edge is a valley away from the k-points at which time reversal makes them meet, so it has no linear coefficient."]}, "run_times": {"this_property": ["r²SCAN single point, 2 runs (10 atoms): 7 s (3×3×3 k-mesh) and 19 s (98 k-points) on 4 vCPUs (Intel Xeon).", "r²SCAN single point with band energies, 2 runs (10 atoms, 3×3×3 k-mesh): 27 s (bands at 38 k-points) and 31 s (bands at 45 k-points) on 4 vCPUs (Intel Xeon).", "r²SCAN+SOC single point with band energies (10 atoms, 3×3×3 k-mesh, with a search for the band edges over many further k-points): 35 s on 16 vCPUs (Intel Xeon).", "Together these used 15 vCPU-minutes."]}}